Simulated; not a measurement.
{"formula": "Zr4FeN2", "space_group": "Cmcm", "property": "Bader charges", "method": {"name": "r²SCAN, with Bader's analysis of the density", "program": "our DFT code", "known_error": "In our tests on over 100 crystals, our DFT code's and VASP's mean charges of an element differed by 0.01 e in the median, and by about 0.3 e at most, in perchlorates, where our DFT code's match a calculation with all the electrons."}, "notes": ["Sites are numbered by element in the order of the structure's list, and are given only where an element's atoms differ by 0.05 e or more.", "A Bader charge is not an oxidation state: in a salt it's usually smaller, and in an alloy it also counts how the atoms share the space.", "Our own script averages the atoms' charges, and gives any maximum of the density on a bond between two like atoms of a non-metal or metalloid to those atoms.", "Electrons between the atoms, as in an electride, count as an atom's unless the density has a maximum there.", "The remaining notes are on the crystal's structure and ground state.", "r²SCAN can give a metal moments that are too large, or that the real one lacks, and can choose the wrong order."], "values": {"mean_charges_e": {"Zr": 1.46, "Fe": -1.99, "N": -1.93}, "charges_of_unlike_sites_e": {"Zr1": 1.74, "Zr2": 1.07, "Zr3": 1.52}, "mean_basin_volumes_Å3": {"Zr": 14.4, "Fe": 22.4, "N": 12.9}}, "structure": {"cell": {"a": 3.3, "b": 11.034, "c": 11.639}, "sites": [["Zr", "4a", 0, 0, 0], ["Zr", "4c", 0, 0.4321, 0.25], ["Zr", "8f", 0, 0.2691, 0.6113], ["Fe", "4c", 0, 0.1088, 0.25], ["N", "8f", 0, 0.3668, 0.0582]], "relaxed_in": "r²SCAN", "starting_structure": "a calculated one from the Alexandria database"}, "ground_state": {"method": "r²SCAN", "program": "our DFT code", "energy_above_hull_meV_per_atom": 46, "magnetic_order": "antiferromagnetic"}, "run_times": {"this_property": ["Our DFT code, r²SCAN single point with Bader charges (28 atoms, 240 k-points, spin-polarised): 91 s on 16 vCPUs (AMD EPYC)."]}}